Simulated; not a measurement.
{"formula": "Sr2ZnSbAs", "space_group": "Cmc2_1", "property": "relaxed structure and formation energy", "method": {"name": "r²SCAN+rVV10", "program": "dft", "known_error": "On compounds with a large volume per atom in our tests, it missed measured formation enthalpies by 0.06 eV per atom and volumes by 1.7% on average. Its competing phases and elements may have used one too. Put on one zero, their energies agreed within 0.13 meV per atom in nine of ten, but about one magnetic run in fifty ended in another state."}, "notes": ["A learned potential took the relaxation's first steps, and DFT finished it. No distortion of lower symmetry was looked for, except any that an order of spins or orbitals brings, so the crystal may be unstable against one.", "The values with spin–orbit coupling rest on a further run, with no atom moved. All the others leave it out.", "The hull is built from a list of measured and predicted phases of these elements, in the same method. Most of those were relaxed by a learned potential and then loosely by DFT, which in a few left the potential's cell as it was.", "A label such as Sr1 counts that element's sites, in the structure's order.", "Our list of phases has no other structure of this formula, so none was compared."], "caution": "Some of these results are doubtful; see the notes after them.", "structure": {"cell": {"a": 4.412, "b": 18.491, "c": 7.268}, "sites": [["Sr", "4a", 0, 0.0122, 0], ["Sr", "4a", 0, 0.1946, 0.2496], ["Zn", "4a", 0, 0.3747, 0.0809], ["Sb", "4a", 0, 0.1657, 0.7494], ["As", "4a", 0, 0.428, 0.7753]], "relaxed_in": "r²SCAN+rVV10", "before_relaxation": {"source": "a calculated one, made by putting other elements into a structure from the Materials Project or the Crystallography Open Database and relaxing it with the learned potential PET-OMat", "space_group": "Cmc2_1", "cell": {"a": 4.469, "b": 18.611, "c": 7.378}, "sites": [["Sr", "4a", 0, 0.011, 0], ["Sr", "4a", 0, 0.1946, 0.2491], ["Zn", "4a", 0, 0.3738, 0.0787], ["Sb", "4a", 0, 0.1656, 0.7509], ["As", "4a", 0, 0.4279, 0.7728]]}}, "values": {"formation_energy_eV_per_atom": -1.085, "energy_above_hull_meV_per_atom": 2, "cohesive_energy_eV_per_atom": 3.37, "band_gap_eV": 0.42, "gap_is_direct": false, "least_direct_gap_eV": 1.08, "density_g_per_cm3": 4.9, "volume_Å3_per_atom": 29.65, "magnetic_order": "none", "formation_energy_with_spin_orbit_eV_per_atom": -1.085, "band_gap_with_spin_orbit_eV": 0.36, "least_direct_gap_with_spin_orbit_eV": 1.03, "dimensions_of_bonding": 3, "is_polar": true, "nearest_neighbours_Å": {"Zn–As": 2.43, "Zn–Sb": 2.63, "Sr–As": 3.16}, "neighbours": {"Sr1": "4 As (2 at 3.16 and 2 at 3.18 Å) and 1 Sb at 3.37 Å [SrAs₄, all to one side, with angles of 88, 89, 91 and 169°; 1 more Sb at 3.76 Å]", "Sr2": "2 As at 3.17 Å, 4 Sb (2 at 3.40 and 2 at 3.67 Å) and 3 Zn (2 at 3.51 and 1 at 3.55 Å)", "Zn": "1 As at 2.43 Å and 2 Sb at 2.63 Å", "Sb": "2 Zn at 2.63 Å (114° apart) and 6 Sr at 3.37 to 3.76 Å", "As": "1 Zn at 2.43 Å and 6 Sr (2 at 3.16, 2 at 3.17 and 2 at 3.18 Å)"}, "shortest_distances_of_other_pairs_Å": {"Sr–Zn": 3.42, "Sr–Sr": 3.66}, "lowest_mixture_of_other_formulas": [{"formula": "Sr2ZnAs2", "space_group": "Ibam", "share_of_atoms": 0.5, "formation_energy_eV_per_atom": -1.158, "structure_is_by_analogy": true}, {"formula": "Sr2ZnSb2", "space_group": "Ibam", "share_of_atoms": 0.5, "formation_energy_eV_per_atom": -1.017, "structure_is_by_analogy": true}], "energy_above_that_mixture_meV_per_atom": 2}, "notes_on_the_results": {"notes": ["With a gap as narrow as this crystal's, r²SCAN+rVV10 can put the wrong valley lowest, as it does in Ge.", "Through its 4 As, Sr1 shares edges with 6 Sr, and corners with 8 Sr (Sr–As–Sr 130 to 150°). Through its 2 As, Sr2 shares edges with 2 Sr, and corners with 6 Sr (Sr–As–Sr 88 to 150°). That count leaves out Zn and Sb.", "The formation energy is relative to fcc Sr (ferromagnetic in r²SCAN+rVV10, unlike the real metal; the moments lower that metal by about 8 meV per Sr atom), hcp Zn, rhombohedral Sb and grey As.", "No moments survive from a start with parallel spins.", "The band gap is indirect, from Γ to a point near k = (0.48, 0.02, 0). The least direct gap lies at a point near k = (0, 0.19, 0). Here k is in the reciprocal axes of the conventional cell.", "In r²SCAN+rVV10, a gap as narrow as this crystal's is often half the real one, or less."]}, "run_times": {"relaxation_and_ground_state": ["The learned potential PET-MAD, first guess at the structure, which DFT may not use (10 atoms): 17 s on 4 vCPUs (AMD EPYC).", "r²SCAN+rVV10 single point, 4 runs (10 atoms): from 15 s (48 k-points) to 30 s (160 k-points) on 4 vCPUs (AMD EPYC), summing to 91 s.", "r²SCAN+rVV10 relaxation (10 atoms, 60 k-points, 5 steps): 11 s on 16 vCPUs (AMD EPYC).", "r²SCAN+rVV10 single point with band energies, 3 runs (10 atoms, 120 k-points): from 10 s (bands at 25 k-points) to 19 s (bands at 102 k-points) on 16 vCPUs (AMD EPYC), summing to 41 s.", "r²SCAN+rVV10 single point with band energies (10 atoms, 120 k-points, bands at 11 k-points): 25 s on 4 vCPUs (AMD EPYC).", "r²SCAN+rVV10+SOC single point with band energies (10 atoms, 48 k-points, bands at 13 k-points): 31 s on 16 vCPUs (AMD EPYC).", "Together these used 31 vCPU-minutes."]}}